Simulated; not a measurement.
{"formula": "PbNiSi2O6", "space_group": "C2/c", "property": "Bader charges", "method": {"name": "r²SCAN+U (U = 2.4 eV on Ni), with Bader's analysis of the density", "program": "our DFT code", "known_error": "In our tests on over 100 crystals, our DFT code's and VASP's mean charges of an element differed by 0.01 e in the median, and by about 0.3 e at most, in perchlorates, where our DFT code's match a calculation with all the electrons."}, "notes": ["Sites are numbered by element in the order of the structure's list, and are given only where an element's atoms differ by 0.05 e or more.", "A Bader charge is not an oxidation state: in a salt it's usually smaller, and in an alloy it also counts how the atoms share the space.", "Our own script averages the atoms' charges, and gives any maximum of the density on a bond between two like atoms of a non-metal or metalloid to those atoms.", "The values leave out spin–orbit coupling.", "The remaining notes are on the crystal's structure and ground state.", "In our tests on oxides of divalent Mn or Ni, the gap in r²SCAN with a U was mostly too narrow, by up to 1.8 eV.", "r²SCAN+U can choose the wrong magnetic order, or give one to a crystal that really has none."], "structure": {"cell": {"a": 9.903, "b": 9.231, "c": 5.317, "beta": 105.11}, "sites": [["Pb", "4e", 0, 0.2102, 0.25], ["Ni", "4e", 0, 0.5944, 0.25], ["Si", "8f", 0.2171, 0.0895, 0.7879], ["O", "8f", 0.1129, 0.4213, 0.1355], ["O", "8f", 0.147, 0.2452, 0.712], ["O", "8f", 0.161, 0.0148, 0.0244]], "relaxed_in": "r²SCAN+U (U = 2.4 eV on Ni)", "starting_structure": "a calculated one from the Open Quantum Materials Database"}, "values": {"mean_charges_e": {"Pb": 1.48, "Ni": 1.4, "Si": 3.32, "O": -1.59}, "charges_of_unlike_sites_e": {"O1": -1.51, "O2": -1.56, "O3": -1.68}, "mean_basin_volumes_Å3": {"Pb": 19.4, "Ni": 9.0, "Si": 2.8, "O": 13.9}}, "ground_state": {"method": "r²SCAN+U", "program": "our DFT code", "energy_above_hull_meV_per_atom": 20, "magnetic_order": "antiferromagnetic"}, "run_times": {"this_property": ["Our DFT code, r²SCAN+U single point with Bader charges (40 atoms, 90 k-points, spin-polarised): 2.3 min on 16 vCPUs (Intel Xeon)."]}}